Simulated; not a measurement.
{"formula": "Ti2MnCoRh2Al2", "space_group": "P-4m2", "property": "relaxed structure and formation energy", "method": {"name": "r²SCAN", "program": "dft", "known_error": "On magnetic metals in our tests, it missed measured formation enthalpies by 0.08 eV per atom and volumes by 2% on average. Its competing phases and elements may have used any of our builds. Put on one zero, their energies agreed within 0.13 meV per atom in nine of ten, but about one magnetic run in fifty ended in another state."}, "notes": ["A learned potential took the relaxation's first steps, and DFT finished it. No distortion of lower symmetry was looked for, except any that an order of spins or orbitals brings, so the crystal may be unstable against one.", "The hull is built from a list of measured and predicted phases of these elements, in the same method. Most of those were relaxed by a learned potential and then loosely by DFT, which in a few left the potential's cell as it was.", "In our tests the cohesive energies of 22 transition metals missed by 0.4 eV per atom on average, and a compound carries its elements' errors in proportion.", "The states at the Fermi level are averaged over about 0.1 eV.", "A label such as Rh1 counts that element's sites, in the structure's order.", "Our list of phases has no other structure of this formula, so none was compared.", "r²SCAN puts the magnetic metals Cr, Fe and Co too low in energy beside many of their compounds, so one that has been made can seem unstable, most of all where that element is among its competing phases. In our tests, the formation energies of CoSb, Co₂P, Zr₂Co, HfCo₂, FeGe, FeSi and Cr₃Si lay about 0.1 to 0.2 eV per atom above measured ones, but those of Pt's alloys with Cr or Fe (CrPt₃, FePt, FePt₃ and Fe₃Pt) lay about as far below.", "r²SCAN can give a metal moments that are too large, or that the real one lacks, and can choose the wrong order."], "values": {"formation_energy_eV_per_atom": -0.76, "energy_above_hull_meV_per_atom": 5, "cohesive_energy_eV_per_atom": 5.18, "band_gap_eV": 0.0, "states_at_fermi_level_per_eV_per_atom": 0.4, "unenhanced_sommerfeld_coefficient_mJ_per_K2_per_mol_of_atoms": 0.95, "density_g_per_cm3": 7.06, "volume_Å3_per_atom": 13.8, "magnetic_order": "ferrimagnetic", "kind_of_order_is_decided_in_this_method": true, "net_moment_μB_per_formula_unit": 1.62, "dimensions_of_bonding": 3, "is_polar": false, "nearest_neighbours_Å": {"Co–Al": 2.59, "Rh–Al": 2.59, "Ti–Co": 2.59, "Ti–Rh": 2.59, "Ti–Mn": 2.64}, "neighbours": {"Ti": "2 Co at 2.59 Å, 4 Rh (2 at 2.59 and 2 at 2.64 Å), 2 Mn at 2.64 Å and 5 Al (1 at 2.96 and 4 at 3.01 Å)", "Mn": "4 Ti at 2.64 Å, 4 Al at 2.65 Å and 6 Rh (4 at 3.01 and 2 at 3.05 Å)", "Co": "4 Al at 2.59 Å, 4 Ti at 2.59 Å and 6 Rh (4 at 3.01 and 2 at 3.05 Å)", "Rh1": "4 Ti at 2.64 Å, 4 Al at 2.65 Å, 4 Mn at 3.01 Å and 2 Co at 3.05 Å", "Rh2": "4 Al at 2.59 Å, 4 Ti at 2.59 Å, 4 Co at 3.01 Å and 2 Mn at 3.05 Å", "Al": "2 Co at 2.59 Å, 4 Rh (2 at 2.59 and 2 at 2.65 Å), 2 Mn at 2.65 Å and 5 Ti (1 at 2.96 and 4 at 3.01 Å)"}, "lowest_mixture_of_other_formulas": [{"formula": "Rh2TiAl", "space_group": "I4/mmm", "share_of_atoms": 0.5, "formation_energy_eV_per_atom": -1.077, "structure_is_from": "OQMD"}, {"formula": "Co2TiAl", "space_group": "Fm-3m", "share_of_atoms": 0.25, "formation_energy_eV_per_atom": -0.604, "structure_is_from": "the Materials Project"}, {"formula": "Mn2TiAl", "space_group": "Fm-3m", "share_of_atoms": 0.25, "formation_energy_eV_per_atom": -0.299, "structure_is_from": "the Materials Project"}], "energy_above_that_mixture_meV_per_atom": 5}, "structure": {"cell": {"a": 4.251, "c": 6.108}, "sites": [["Ti", "2g", 0, 0.5, 0.257], ["Mn", "1a", 0, 0, 0], ["Co", "1c", 0.5, 0.5, 0.5], ["Rh", "1b", 0.5, 0.5, 0], ["Rh", "1d", 0, 0, 0.5], ["Al", "2g", 0, 0.5, 0.7414]], "relaxed_in": "r²SCAN", "before_relaxation": {"source": "a calculated one from the Open Quantum Materials Database", "space_group": "P-4m2", "cell": {"a": 4.218, "c": 5.989}, "sites": [["Ti", "2g", 0, 0.5, 0.2437], ["Mn", "1a", 0, 0, 0], ["Co", "1c", 0.5, 0.5, 0.5], ["Rh", "1b", 0.5, 0.5, 0], ["Rh", "1d", 0, 0, 0.5], ["Al", "2g", 0, 0.5, 0.751]]}}, "notes_on_the_results": {"notes": ["The formation energy is relative to ω-Ti (lower in r²SCAN than its usual form), antiferromagnetic δ-Mn (lower in r²SCAN than its usual form), ferromagnetic fcc Co (lower in r²SCAN than its usual form), fcc Rh and fcc Al."]}, "run_times": {"relaxation_and_ground_state": ["The learned potential PET-OMat, first guess at the structure, which DFT may not use (8 atoms): 12 s on 4 vCPUs (AMD EPYC).", "r²SCAN single point (8 atoms, 96 k-points, spin-polarised): 3.3 min on 4 vCPUs (Intel Xeon).", "r²SCAN single point (16 atoms, 147 k-points, spin-polarised, light settings): 43 s on 16 vCPUs (Intel Xeon).", "r²SCAN relaxation, 7 runs (spin-polarised): from 16 s (8 atoms, 294 k-points, 6 steps) to 2.9 min (32 atoms, 100 k-points, 10 steps) on 16 vCPUs (Intel Xeon), summing to 7.0 min.", "r²SCAN relaxation (8 atoms, 392 k-points, 7 steps): 27 s on 4 vCPUs (Intel Xeon).", "r²SCAN single point, 15 runs: from 10 s (8 atoms, 294 k-points, light settings) to 74 s (16 atoms, 128 k-points, spin-polarised, light settings) on 4 vCPUs (Intel Xeon), summing to 9.2 min.", "r²SCAN single point, 10 runs (spin-polarised, light settings): from 18 s (16 atoms, 128 k-points) to 1.7 min (16 atoms, 144 k-points) on 16 vCPUs (Intel Xeon), summing to 6.4 min.", "r²SCAN single point with band energies (8 atoms, 768 k-points, bands at 193 k-points, spin-polarised): 33 s on 16 vCPUs (Intel Xeon).", "Together these used 4.8 vCPU-hours."]}}